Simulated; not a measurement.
{"formula": "SrAsO3", "space_group": "P1", "property": "refractive index and optical absorption", "method": {"name": "r²SCAN by independent particles, moved to HSE06's gap, without excitons, local fields, phonons or spin–orbit coupling", "program": "dft", "known_error": "In our tests on 54 crystals with direct gaps over 1.2 eV, it missed the refractive index measured below the gap by 3% on average, while Abbe numbers were about a quarter too high, and absorption near the edge was often only half the measured."}, "notes": ["Coordinates of k are in the reciprocal axes of the conventional cell.", "The remaining notes are on the crystal's structure and ground state.", "The gap in r²SCAN is typically 20 to 30% too narrow, by our tests."], "caution": "The crystal's structure or ground state is in some doubt; see the notes after the results.", "values": {"refractive_index_at_long_wavelengths": 1.74, "electronic_permittivity": 3.03, "refractive_index_at_589_nm": 1.77, "refractive_index_at_589_nm_by_polarisation": {"at 36° from a": 1.74, "at 47° from c": 1.77, "at 49° from b": 1.79}, "birefringence_at_long_wavelengths": 0.053, "birefringence_at_589_nm": 0.057, "abbe_number": 39, "onset_of_direct_absorption_at_1_per_μm_eV": 5.2, "onset_above_band_gap_eV": 0.4, "onset_of_direct_absorption_at_10_per_μm_eV": 5.33, "direct_absorption_at_589_nm_per_μm": 0, "efficiency_of_an_ideal_solar_cell_0.5_μm_thick_by_direct_absorption_percent": 0.0}, "structure": {"cell": {"a": 4.743, "b": 5.634, "c": 6.887, "alpha": 106.59, "beta": 106.83, "gamma": 90.72}, "sites": [["Sr", "1a", 0, 0, 0], ["Sr", "1a", -0.1664, 0.3217, 0.5429], ["As", "1a", 0.3063, 0.8351, 0.5281], ["As", "1a", 0.469, 0.4865, 0.0975], ["O", "1a", 0.0909, 0.9819, 0.369], ["O", "1a", 0.142, 0.7362, 0.6798], ["O", "1a", 0.107, 0.4039, 0.9397], ["O", "1a", 0.3961, 0.5596, 0.3771], ["O", "1a", 0.6155, 0.0241, 0.6734], ["O", "1a", 0.5835, 0.2078, 0.1355]], "relaxed_in": "r²SCAN", "starting_structure": "a calculated one from the Open Quantum Materials Database"}, "ground_state": {"method": "r²SCAN", "program": "dft", "energy_above_hull_meV_per_atom": 68, "magnetic_order": "none"}, "notes_on_the_results": {"notes": ["Every transition is moved up by 0.95 eV, which makes the least direct gap 5.20 eV, as in HSE06. The band gap in HSE06 is 4.80 eV, and without phonons nothing is absorbed between the two.", "The transition across r²SCAN's least direct gap, at the zone-boundary point k = (0, 0, 0.5), is weak: its Kane energy 2|p|²/m is 0.68 eV, as a mean over polarisations. No transition at that point up to 3.0 eV higher has a mean Kane energy of 1 eV.", "Some polarisation reaches 1 per μm at 5.20 eV, and at 5.33 eV all of them do, a spread of 0.13 eV. The first polarisation lies at 32° from c and the last at 40° from a, 82° apart.", "Up to 12 eV, the mean ε₂, smoothed by 0.1 eV, has peaks of 1.2 at 5.7 eV, 2.6 at 7.5 eV and 3.4 at 10.5 eV.", "The onsets share the error of HSE06's gap. In our tests on crystals other than halides to which it gave 4 to 6 eV, HSE06 missed 14 measured band gaps by 0.4 eV on average, nearly always too narrow, and 28 edges of absorption by as much, either way.", "The remaining notes are on the crystal's structure and ground state.", "The crystal's relaxation moved far from the starting structure."]}, "run_times": {"this_property": ["HSE06 single point with band energies (10 atoms, 36 k-points, bands at 7 k-points): 27 s on 16 vCPUs (AMD EPYC).", "r²SCAN single point with independent-particle optics, 2 runs (10 atoms, 120 k-points): 29 s (1 k-point for the optics, 30 empty bands) and 8.2 min (45 empty bands, k·p interpolation between the k-points) on 4 vCPUs (AMD EPYC).", "Together these used 42 vCPU-minutes."]}}